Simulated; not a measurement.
{"formula": "Zn3NF3", "space_group": "Pm-3m", "property": "effective masses", "method": {"name": "r²SCAN without spin–orbit coupling or phonons, as the bare bands' conductivity masses, averaged over each edge's carriers at 300 K", "program": "The DFT code and BoltzTraP2 26.3.1", "known_error": "In our tests against HSE06 with spin–orbit coupling, r²SCAN's mean masses were 8% off for the electrons of 12 semiconductors and 13% off for the holes of nine, which were mostly too light."}, "notes": ["The distance to the next band is the least at one k-point, among the states within 0.1 eV of the edge.", "Spin–orbit coupling splits a degenerate valence top, and in our tests on nine cubic crystals made the holes' density-of-states mass 1.8 times lighter.", "The remaining notes are on the crystal's structure and ground state.", "The gap in r²SCAN is typically 20 to 30% too narrow, by our tests."], "structure": {"cell": {"a": 4.242}, "sites": [["Zn", "3c", 0, 0.5, 0.5], ["N", "1b", 0.5, 0.5, 0.5], ["F", "3d", 0.5, 0, 0]], "relaxed_in": "r²SCAN", "starting_structure": "a calculated one from the Alexandria database"}, "values": {"electron_mass_mₑ": 0.3, "electron_density_of_states_mass_mₑ": 0.29, "effective_density_of_conduction_states_at_300_K_per_cm3": 3.9e+18, "conduction_bottom_at": "Γ", "distance_to_the_next_conduction_band_eV": 2.55, "hole_mass_mₑ": 0.82, "hole_density_of_states_mass_mₑ": 1.8, "effective_density_of_valence_states_at_300_K_per_cm3": 5.8e+19, "valence_top_at": "R", "distance_to_the_next_valence_band_eV": 0.0}, "ground_state": {"method": "r²SCAN", "program": "dft", "energy_above_hull_meV_per_atom": 50, "magnetic_order": "none"}, "notes_on_the_results": {"notes": ["Three bands meet at the valence top, to within 5 meV.", "The remaining notes are on the crystal's structure and ground state.", "The crystal lies 50 meV per atom above another structure of this formula, one from our own calculations in space group P-3m1."]}, "run_times": {"this_property": ["r²SCAN single point with band energies, 6 runs (7 atoms, 108 k-points): from 6 s (bands at 39 k-points) to 11 s (bands at 320 k-points) on 4 vCPUs (AMD EPYC), summing to 49 s.", "BoltzTraP2, band interpolation and Boltzmann transport (7 atoms, 4 bands, 185 irreducible k-points): 13 s on 4 vCPUs (Intel Xeon).", "Together these used 4.1 vCPU-minutes."]}}